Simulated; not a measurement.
{"formula": "Ba4SrF10", "space_group": "I4/m", "property": "band gap", "method": {"name": "HSE06, without phonons or spin–orbit coupling, but for the values that name the coupling", "program": "dft"}, "notes": ["HSE06's band edges were sought on its k-mesh, at points where the ground state's bands lie at or near their edges, and where its own levels pointed to a narrower gap. So a place that symmetry doesn't fix is usually taken from those bands, and is only rough.", "Coordinates of k are in the reciprocal axes of the conventional cell."], "structure": {"cell": {"a": 9.664, "c": 6.119}, "sites": [["Ba", "8h", 0.2024, 0.3991, 0], ["Sr", "2a", 0, 0, 0], ["F", "4d", 0, 0.5, 0.25], ["F", "16i", 0.0967, 0.1931, 0.2406]], "relaxed_in": "r²SCAN", "starting_structure": "a calculated one from the Alexandria database"}, "values": {"band_gap_eV": 8.75, "gap_type": "indirect", "valence_top_at": "near k = (0.5, 0, 0)", "conduction_bottom_at": "Γ", "least_direct_gap_eV": 8.84, "least_direct_gap_at": "Γ", "band_gap_with_spin_orbit_eV": 8.74}, "ground_state": {"method": "r²SCAN", "program": "dft", "energy_above_hull_meV_per_atom": 8, "band_gap_eV": 7.39, "magnetic_order": "none"}, "notes_on_the_results": {"notes": ["The gap with spin–orbit coupling is HSE06's, less the 0.01 eV that the coupling takes from the gap in r²SCAN on this structure."], "on_the_method": {"known_error": "In our tests on 19 halides to which it gave over 6 eV, HSE06 was 2 eV narrower than the measured gap on average."}}, "run_times": {"this_property": ["HSE06 single point with band energies (15 atoms, 3×3×3 k-mesh, bands at 6 k-points): 19 s on 16 vCPUs (AMD EPYC).", "r²SCAN+SOC single point with band energies (15 atoms, 32 k-points, with a search for the band edges over many further k-points): 13 s on 16 vCPUs (AMD EPYC).", "Together these used 8.5 vCPU-minutes.", "Of these, the runs added for a study of the band edges with spin–orbit coupling (methods run: r²SCAN+SOC) used 3.5 vCPU-minutes.", "A calculation may also rest on runs that weren't added for it."]}}